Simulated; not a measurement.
{"formula": "CsGaH4", "space_group": "Pnma", "property": "Bader charges", "method": {"name": "r²SCAN, with Bader's analysis of the density", "program": "our DFT code", "known_error": "In our tests on over 100 crystals, our DFT code's and VASP's mean charges of an element differed by 0.01 e in the median, and by about 0.3 e at most, in perchlorates, where our DFT code's match a calculation with all the electrons."}, "notes": ["A Bader charge is not an oxidation state: in a salt it's usually smaller, and in an alloy it also counts how the atoms share the space.", "Our own script averages the atoms' charges, and gives any maximum of the density on a bond between two like atoms of a non-metal or metalloid to those atoms.", "The remaining notes are on the crystal's structure and ground state.", "The gap in r²SCAN is typically 20 to 30% too narrow, by our tests."], "values": {"mean_charges_e": {"Cs": 0.85, "Ga": 1.06, "H": -0.48}, "mean_basin_volumes_Å3": {"Cs": 40.1, "Ga": 17.6, "H": 14.0}}, "structure": {"cell": {"a": 9.974, "b": 5.839, "c": 7.95}, "sites": [["Cs", "4c", 0.1966, 0.25, 0.1517], ["Ga", "4c", 0.0405, 0.25, 0.704], ["H", "4c", 0.1323, 0.25, 0.5416], ["H", "4c", 0.3853, 0.25, 0.8385], ["H", "8d", 0.0735, 0.0298, 0.815]], "relaxed_in": "r²SCAN", "starting_structure": "a calculated one from the Open Quantum Materials Database"}, "ground_state": {"method": "r²SCAN", "program": "our DFT code", "energy_above_hull_meV_per_atom": 0, "magnetic_order": "none"}, "run_times": {"this_property": ["Our DFT code, r²SCAN single point with Bader charges (24 atoms, 90 k-points): 10 s on 16 vCPUs (AMD EPYC)."]}}